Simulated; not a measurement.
{"fragment": "RuCl4", "formula": "RuCl4", "face": "Ru(0001)", "about": "Part of a network of reactions for the thermal atomic layer deposition of Ru on itself. The slab was cut from the crystal at rev-vdW-DF2's lattice (a = 2.711, c = 4.276 Å), and is 6.4 Å thick, with its lowest 50% of atoms held. In rev-vdW-DF2's tests of this slab with Cl, CO and an adatom, a finer k-mesh than the energies' moved an energy of adsorption by up to 0.01 eV (0.5%), a wider cell (where the site was the same) by 0.01 eV (0.6%), and more held layers by 0.07 eV (3.3%), where the percentages are of those energies' mean size.", "method": "Plane-wave PAW DFT. rev-vdW-DF2 made the structures and vibrations, from starts that learned potentials proposed, and r²SCAN+rVV10, optB88-vdW and RPBE are single points on those structures. optB88-vdW is close kin to rev-vdW-DF2, so their agreement shows little, and RPBE has no dispersion, so it binds large fragments too weakly. A star marks what is adsorbed. Each fragment is alone in its cell on a clean face, where a film that grows is crowded and rough. Energies are electronic, with no zero-point energy unless they say so. The slab is Ru64, with its lowest 32 atoms held, in a cell of 1.02 nm² by 22.5 Å, with a dipole correction. Its k-mesh is 2×2 shifted for structures and 3×3 shifted for energies, which are extrapolated from a Gaussian smearing of 0.2 eV. Each energy had a search for lower electronic states. rev-vdW-DF2's also tested for a magnet, and the other methods have spin only where it found one. Free molecules and solids were relaxed in rev-vdW-DF2 too, in cells and meshes of their own, and each method has one cutoff for them and the slab. Atoms count as bonded within 1.22 times the sum of their covalent radii plus 0.1 Å, and hollows of different stacking aren't told apart. Wavenumbers are with the slab held still, so by the reduced mass the stretch of a bond to one of its atoms is too low, by up to about half where that atom is much the lighter.", "search": "The learned potential PET-MAD relaxed 112 starts, which were made by bringing the free molecule down onto the face, and as that could put its centre on the slab, 72 more that were docked. It then tried 96 changes to the lowest. Another learned potential relaxed 144 more starts. DFT relaxed 4 of the proposed structures.", "known_errors": ["Against 9 binding energies of H, O and small molecules on Ru, Rh and Ir, derived from measurements, the mean absolute error was 0.33 eV (29% of the mean size) in rev-vdW-DF2, 0.49 (43%) in r²SCAN+rVV10, 0.33 (29%) in optB88-vdW and 0.29 (25%) in RPBE. In rev-vdW-DF2, all of them were too strong. RPBE's error is mostly that of NH₃ and two alkanes, which it binds too weakly or not at all. In rev-vdW-DF2, 7 differences between them of over 0.2 eV (0.61 on average) were 25% off, and 100% had the right sign. So rev-vdW-DF2 missed our pass mark (0.2 eV and 25%, with differences under 50% off and 85% right in sign). Trends between faces are barely tested. No measured case had a halogen, a precursor or a large ligand, or was on Mo or a compound.", "In all 26 whole reactions that were checked against tabulated enthalpies (of metal halides, carbonyls and RuO₄), all four methods put the way from the gaseous precursor to the film too far uphill, by a mean 1.6 to 1.9 eV a molecule (47% to 57% of the mean size). Their spread doesn't show this error, and how it's shared among the steps is unknown.", "A random 75 early fragments were searched again, about three times as hard and from another seed. In rev-vdW-DF2 that found a state over 0.1 eV lower (3% of a mean formation energy) in 6 of them, by at most 0.8 eV. The larger ones among them had had about 50 to 65 starts on PET-MAD, where later ones have 112."], "first_starts_that_became_something_else_on_PET-MAD": {"RuCl3* + Cl*": 25, "RuCl2* + 2 Cl*": 16, "RuCl* + 3 Cl*": 6}, "adsorption_energy_eV": {"reaction": "RuCl4(g) → RuCl4*", "rev-vdW-DF2": -6.16, "r²SCAN+rVV10": -6.74, "optB88-vdW": -6.04, "RPBE": -3.91, "range": "2.83 eV, 50% of their mean size (0.70 eV without RPBE)", "signs": "agree"}, "formation_energy_eV": {"reaction": "Ru(solid) + 4 HCl(g) → RuCl4* + 2 H2(g)", "rev-vdW-DF2": -4.24, "r²SCAN+rVV10": -4.88, "optB88-vdW": -4.41, "RPBE": -2.18, "range": "2.70 eV, 69% of their mean size (0.64 eV without RPBE)", "signs": "agree"}, "desorption": {"about": "Whole, by detailed balance with an ideal gas, assuming that every collision sticks with no barrier, on 15 sites a nm². It may react sooner. The adsorbate's atoms vibrate harmonically on a rigid slab, with imaginary modes and those under 50 cm⁻¹ raised to that, which understates the entropy of what is loosely bound.", "°C": [200, 300, 400], "rev-vdW-DF2_zero_point_change_on_adsorbing_eV": 0.03, "free_energy_of_adsorption_at_10_Pa_eV": {"rev-vdW-DF2": [-4.72, -4.44, -4.15], "r²SCAN+rVV10": [-5.3, -5.01, -4.73], "optB88-vdW": [-4.6, -4.32, -4.03], "RPBE": [-2.47, -2.18, -1.9]}, "log10_rate_constant_per_s": {"rev-vdW-DF2": [-46.6, -35.3, -27.4], "r²SCAN+rVV10": [-52.7, -40.4, -31.8], "optB88-vdW": [-45.3, -34.3, -26.5], "RPBE": [-22.6, -15.5, -10.6], "range": [30.1, 24.9, 21.2], "range_without_RPBE": [7.4, 6.1, 5.3]}}, "in_rev-vdW-DF2": {"bonded": "Ru to 3 Ru; Cl to 1 Ru (×2); Cl to 2 Ru (×2)", "bonds_to_the_slab_Å": {"Ru1–Ru(s)": [2.44, 2.96, 2.97], "Cl2–Ru(s)": [2.4], "Cl3–Ru(s)": [2.4], "Cl4–Ru(s)": [2.52, 2.57], "Cl5–Ru(s)": [2.52, 2.58]}, "own_bonds_Å": {"Ru1–Cl2": 2.36, "Ru1–Cl3": 2.36, "Ru1–Cl4": 2.41, "Ru1–Cl5": 2.41}, "bader_charge_e": -1.13, "bader_charges_e": {"Ru1": 0.61, "Cl2": -0.43, "Cl3": -0.43, "Cl4": -0.43, "Cl5": -0.43}, "work_function_eV": {"clean": 5.3, "with_it": 5.1}, "d_band_centre_of_the_bonded_atoms_when_clean_eV": -1.46, "largest_move_of_a_slab_atom_Å": 0.14, "wavenumbers_cm-1": "43 44 78 140 149 153 172 192 198 202 211 238 239 281 282", "poses_and_their_eV_above_it_on_the_structures_mesh": [["Ru to 1 Ru; Cl to 1 Ru (×2); Cl to 2 Ru (×2)", 0.0], ["Ru to 3 Ru; Cl to 1 Ru (×2); Cl to 2 Ru (×2)", 0.0], ["Ru to 3 Ru; Cl to 1 Ru (×2); Cl to 2 Ru (×2)", 0.09]], "structure_Å": "Ru1 0.00 0.00 2.17; Cl2 -0.61 -2.27 2.45; Cl3 -2.26 0.61 2.46; Cl4 0.60 2.34 2.14; Cl5 2.32 -0.65 2.15; Ru(s) 0.66 0.40 -0.14; Ru(s) -0.68 -1.98 0.07; Ru(s) -2.06 0.41 0.08; Ru(s) -0.67 2.80 0.02; Ru(s) 2.00 2.74 0.02; Ru(s) 2.07 -1.96 0.01; Ru(s) 3.37 0.37 0.03"}, "doubts": ["Some of these results are doubtful; see the notes after them."], "notes_on_the_results": {"doubts": ["Each method takes the free molecule at its own lowest spin, with 0 unpaired electrons in rev-vdW-DF2, but 4 in r²SCAN+rVV10. On the surface they all began from rev-vdW-DF2's spin, so one that favours another may bind it too weakly, by up to several tenths of an eV."]}, "run_times": ["a search for a fragment's poses with the learned potential PET-MAD (69 atoms): 851 s on 16 vCPUs (AMD EPYC).", "relaxations with a learned potential, and not DFT (69 atoms): 33 s on one shared H100.", "rev-vdW-DF2 relaxation of a slab, 5 runs (64 to 69 atoms): 29 to 209 s each on 16 vCPUs (AMD EPYC).", "rev-vdW-DF2 single point on a slab, with a search for lower electronic states, 4 runs (64 to 69 atoms): 16 to 327 s each on 16 vCPUs (AMD EPYC).", "r²SCAN+rVV10 single point on a slab, with a search for lower electronic states, 2 runs (64 to 69 atoms): 130 to 140 s each on 16 vCPUs (AMD EPYC).", "optB88-vdW single point on a slab, with a search for lower electronic states, 2 runs (64 to 69 atoms): 32 to 62 s each on 16 vCPUs (AMD EPYC).", "RPBE single point on a slab, with a search for lower electronic states, 2 runs (64 to 69 atoms): 24 to 45 s each on 16 vCPUs (AMD EPYC).", "rev-vdW-DF2 force constants of an adsorbate by finite differences in the DFT code (69 atoms): 441 s on 16 vCPUs (AMD EPYC)."]}